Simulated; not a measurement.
{"material": "amorphous Sn₄₂Mg₃₀Zr₂₀Zn₈ oxide", "family": "amorphous oxide semiconductors", "design": {"base": "Sn", "second": "Mg", "second_percent": 30, "third": "Zn", "third_percent": 8, "fourth": "Zr", "fourth_percent": 20}, "nominal_atomic_percent": {"Mg": 11.45, "O": 61.83, "Sn": 16.03, "Zn": 3.05, "Zr": 7.63}, "method": "One cell of this glass, which learned potentials quenched from the melt and DFT then relaxed. One cell's values scatter about the glass's. Springs kept the hot anions from pairing. So fast a quench leaves more disorder than a real glass has, and the composition may really crystallise or unmix. VASP then calculated the cells in r²SCAN+rVV10 at one k-point, without spin. A cell counts as relaxed if no force is over 0.15 eV/Å. A learned potential proposes how the ions follow a strain or a field, and directions in which it slides are pinned. That can leave one cell's modulus a fifth too high. The moduli are Voigt's averages, an upper bound. Neighbours are counted within 1.32 times the cation's usual distance to its three nearest anions, and their means are over the cations. The mean bond length averages each kind of bond's median. The formation energy is from the elements' crystals and molecules, whose runs had their own cutoff and k-meshes, with no correction. The electrons' responses are plain r²SCAN's. The spectrum is of independent electrons on a finer mesh, with the empty bands raised by HSE06's shift. Tauc's line is fitted where α is 30,000 to 200,000 per cm, and no gap is given where it ends well below the cells' lowest transitions. The index is at 633 nm, from ε∞ in a finite field, with that spectrum's dispersion.", "check_against_measurements": {"summary": "Against measurements on dense films and bulk glasses of oxides and oxynitrides, this method's mean error, and its root-mean-square error in a change, were: density 1% low and 5% (45 cases); Young's modulus 18% low and 21% (29 cases); index 1% high and 3% (34 cases); dielectric constant κ 3% low and 37% (76 cases); Tauc gap 13% low and 23% (31 cases, and 1 with no value). Over amorphous materials of all sorts, they were 1% high and 2% for 50 bond lengths, and 1% high and 13% for 53 coordination numbers. No formation energy or thermal conductivity was compared.", "properties": {"density": {"bar": "met", "least_change_taken_as_resolved": "12%"}, "Young's modulus": {"bar": "missed, with an error in a change of 21% (23% among films), against a bar of 11% and 64% for predicting no change", "least_change_taken_as_resolved": "26%"}, "refractive index": {"bar": "missed, with an error in a change of 4.1% among films, against a bar of 3.5% and 19% for predicting no change", "least_change_taken_as_resolved": "7%"}, "dielectric constant κ": {"bar": "missed, with an error in a change of 37% (45% among films), against a bar of 15% and 90% for predicting no change", "least_change_taken_as_resolved": "57%"}, "mean bond length": {"bar": "missed, with an error in a change of 2.7% among films, against a bar of 2% and 22% for predicting no change", "least_change_taken_as_resolved": "4%"}, "mean coordination number": {"bar": "missed, with an error in a change of 13% (15% among films), against a bar of 10% and 69% for predicting no change", "least_change_taken_as_resolved": "17%"}}}, "atoms_in_the_cell": {"Mg": 11, "O": 60, "Sn": 16, "Zn": 3, "Zr": 7}, "density_g_per_cm3": 5.359, "youngs_modulus_gpa": 118.197, "mean_coordination": 5.378, "mean_bond_length_angstrom": 2.057, "formation_energy_ev_per_atom": -2.414, "bulk_modulus_gpa": 96.474, "shear_modulus_gpa": 45.608, "failures": [], "structure_from_the_learned_potential": {"cubic_cell_side_angstrom": 10.724, "positions_angstrom": {"Mg": [[1.52, 9.204, 4.815], [4.236, 1.555, 7.763], [3.928, 0.024, 10.319], [3.702, 8.958, 2.048], [9.818, 9.931, 6.191], [6.939, 8.706, 0.902], [9.651, 6.558, 0.927], [2.597, 4.643, 4.788], [7.785, 6.485, 3.399], [1.356, 10.571, 1.765], [8.565, 1.992, 8.061]], "O": [[2.591, 9.585, 0.491], [10.518, 5.658, 7.011], [4.649, 3.105, 8.853], [8.449, 10.254, 4.75], [8.784, 6.375, 5.027], [7.346, 6.024, 7.627], [0.325, 7.108, 8.984], [1.722, 1.783, 1.499], [4.522, 1.651, 0.637], [9.564, 3.333, 5.264], [4.171, 1.846, 3.224], [9.068, 3.819, 8.044], [2.725, 0.791, 8.839], [0.492, 8.565, 6.408], [0.374, 9.728, 9.49], [5.037, 10.607, 8.604], [3.431, 7.094, 2.459], [4.241, 4.385, 5.895], [2.58, 10.087, 3.271], [8.146, 9.848, 10.093], [3.989, 4.391, 3.339], [5.995, 8.26, 8.868], [6.95, 2.229, 1.308], [6.068, 9.412, 6.384], [8.63, 9.073, 7.546], [8.462, 7.17, 10.183], [4.759, 1.569, 5.818], [9.433, 2.585, 1.754], [0.579, 7.572, 1.031], [7.4, 1.6, 9.637], [4.989, 5.719, 8.718], [5.931, 6.987, 3.673], [0.947, 2.799, 7.662], [1.769, 3.541, 10.047], [4.459, 7.265, 6.268], [6.497, 4.546, 2.917], [6.721, 1.87, 3.972], [0.925, 0.41, 5.135], [5.998, 6.886, 0.727], [2.143, 5.263, 8.022], [10.267, 1.801, 10.143], [1.636, 4.368, 2.079], [5.344, 10.189, 3.909], [7.139, 4.474, 10.559], [7.595, 10.561, 1.983], [9.075, 5.419, 2.349], [10.214, 4.77, 10.627], [2.758, 6.397, 10.567], [10.146, 10.591, 1.603], [6.793, 4.296, 5.788], [8.321, 7.979, 2.166], [2.09, 2.707, 4.93], [10.098, 0.869, 7.277], [5.22, 9.825, 1.092], [1.628, 6.335, 5.065], [7.281, 0.918, 7.106], [4.447, 4.314, 0.724], [2.723, 8.188, 8.357], [3.254, 9.855, 5.989], [10.718, 8.607, 3.76]], "Sn": [[8.722, 4.883, 6.34], [5.443, 3.343, 4.547], [6.618, 0.366, 5.313], [1.725, 8.114, 10.165], [7.985, 3.975, 1.705], [9.157, 9.543, 2.999], [4.355, 8.92, 7.494], [5.914, 2.846, 10.323], [6.991, 10.008, 8.328], [3.266, 3.049, 1.858], [6.698, 6.382, 9.592], [9.553, 8.486, 9.157], [5.009, 5.901, 2.22], [5.531, 5.622, 6.768], [0.409, 3.244, 0.861], [0.322, 2.207, 5.816]], "Zn": [[10.536, 6.875, 4.6], [1.857, 6.266, 1.706], [5.322, 8.359, 4.757]], "Zr": [[5.728, 0.697, 2.239], [0.819, 0.982, 8.799], [0.198, 4.502, 8.68], [3.326, 4.781, 9.54], [1.433, 6.957, 7.019], [8.651, 0.94, 0.556], [3.077, 0.766, 4.714]]}}, "structure_relaxed_by_dft": {"cubic_cell_side_angstrom": 10.707, "positions_angstrom": {"Mg": [[1.53, 9.175, 4.809], [4.229, 1.566, 7.743], [3.923, 0.024, 10.296], [3.689, 8.94, 2.034], [9.808, 9.916, 6.171], [6.922, 8.699, 0.904], [9.627, 6.555, 0.938], [2.586, 4.645, 4.768], [7.766, 6.475, 3.403], [1.349, 10.549, 1.755], [8.55, 1.993, 8.036]], "O": [[2.585, 9.575, 0.487], [10.517, 5.643, 6.979], [4.65, 3.105, 8.831], [8.438, 10.239, 4.742], [8.757, 6.376, 5.029], [7.332, 6.026, 7.608], [0.331, 7.082, 8.961], [1.714, 1.778, 1.506], [4.514, 1.648, 0.632], [9.544, 3.332, 5.261], [4.168, 1.85, 3.215], [9.047, 3.826, 8.044], [2.729, 0.791, 8.811], [0.488, 8.543, 6.402], [0.377, 9.711, 9.476], [5.036, 10.606, 8.588], [3.427, 7.087, 2.465], [4.223, 4.377, 5.889], [2.579, 10.075, 3.256], [8.147, 9.829, 10.077], [3.978, 4.384, 3.331], [5.983, 8.256, 8.867], [6.944, 2.222, 1.295], [6.062, 9.388, 6.375], [8.619, 9.059, 7.526], [8.459, 7.146, 10.155], [4.75, 1.569, 5.805], [9.416, 2.587, 1.75], [0.574, 7.564, 1.028], [7.385, 1.577, 9.611], [4.981, 5.711, 8.699], [5.913, 6.95, 3.699], [0.952, 2.794, 7.647], [1.761, 3.524, 10.04], [4.422, 7.251, 6.275], [6.483, 4.527, 2.914], [6.709, 1.862, 3.96], [0.931, 0.407, 5.131], [5.997, 6.875, 0.737], [2.143, 5.25, 8.013], [10.251, 1.795, 10.134], [1.63, 4.358, 2.09], [5.334, 10.169, 3.901], [7.123, 4.469, 10.534], [7.584, 10.54, 1.978], [9.063, 5.407, 2.363], [10.197, 4.768, 10.618], [2.762, 6.385, 10.56], [10.13, 10.569, 1.598], [6.782, 4.279, 5.78], [8.303, 7.956, 2.159], [2.087, 2.707, 4.909], [10.081, 0.862, 7.273], [5.207, 9.807, 1.088], [1.636, 6.352, 5.045], [7.273, 0.922, 7.085], [4.439, 4.303, 0.72], [2.724, 8.186, 8.353], [3.248, 9.827, 5.97], [10.699, 8.603, 3.763]], "Sn": [[8.705, 4.884, 6.333], [5.429, 3.333, 4.543], [6.61, 0.356, 5.302], [1.725, 8.097, 10.149], [7.97, 3.974, 1.696], [9.139, 9.524, 2.992], [4.35, 8.919, 7.488], [5.908, 2.836, 10.302], [6.989, 10.001, 8.321], [3.257, 3.045, 1.849], [6.685, 6.38, 9.573], [9.547, 8.464, 9.128], [4.998, 5.887, 2.221], [5.518, 5.619, 6.747], [0.406, 3.242, 0.872], [0.324, 2.206, 5.806]], "Zn": [[10.511, 6.872, 4.608], [1.85, 6.255, 1.715], [5.282, 8.346, 4.753]], "Zr": [[5.717, 0.696, 2.23], [0.818, 0.973, 8.788], [0.195, 4.499, 8.671], [3.327, 4.766, 9.526], [1.46, 6.947, 7.005], [8.644, 0.94, 0.555], [3.066, 0.77, 4.698]]}}, "run_times": ["melt and quench on the learned potential PET-MAD-S 1.6 (with VASP's single points, to correct its pressure), 6 runs (97 to 102 atoms): 2,525 to 5,824 s each on 16 vCPUs (AMD EPYC, Intel Xeon).", "r²SCAN+rVV10 relaxation in VASP, 6 runs (97 to 102 atoms): 486 to 994 s each on 16 vCPUs (AMD EPYC, Intel Xeon).", "r²SCAN response to a field in VASP, 4 runs (99 to 102 atoms): 945 to 2,683 s each on 16 vCPUs (AMD EPYC, Intel Xeon).", "r²SCAN+rVV10 force constants in VASP, 4 runs (99 to 102 atoms): 1,162 to 1,701 s each on 16 vCPUs (AMD EPYC, Intel Xeon).", "r²SCAN+rVV10 elastic constants in VASP, 6 runs (97 to 102 atoms): 1,753 to 2,864 s each on 16 vCPUs (AMD EPYC, Intel Xeon).", "HSE06 levels in VASP, 4 runs (99 to 102 atoms): 178 to 342 s each on 16 vCPUs (AMD EPYC, Intel Xeon).", "r²SCAN optical spectrum in VASP, 4 runs (99 to 102 atoms): 1,201 to 2,157 s each on 16 vCPUs (AMD EPYC, Intel Xeon)."]}